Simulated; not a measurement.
{"formula": "FrZnCmTe3", "space_group": "Cmcm", "property": "orbital make-up of the electronic states", "method": {"name": "r²SCAN+rVV10, with Löwdin's projections of the states", "program": "our DFT code", "known_error": "In our tests on 61 crystals, our DFT code and VASP agreed within 0.05 eV on a centre and 1 point on a share nine times in ten, but another choice of orbitals often changes a share by 10 to 60% of itself, and typically moves a centre by 0.1 eV, or by 0.3 for an early metal's d and 0.7 for a metal's p."}, "notes": ["Our DFT code projects the states on free atoms' orbitals, made orthogonal by Löwdin's method, and our own script averages over energy, so counts and shares are approximate.", "A shell's centre is the mean energy of the middle 80% of its filled states, over all its element's atoms, and its marks are the means around their 10% and 90% points. Its count includes its share of the bonds, so a formally empty shell has one too.", "In our tests against measurement (in arXiv:1505.05245 and arXiv:2007.11150), r²SCAN put the d states of Zn and Cd 1.6 to 3.2 eV too high.", "Energies are from the valence-band top, and states are counted down to −12 eV, or −17 for Zn 3d, Cm 6d, Te 5s and Te 5p. A shell may have gaps between its marks, so its centre is a mean and needn't be a level. Weight in a distant band can pull a mark far out, and the centre too.", "In reality the 5f states of Cm are much changed by spin–orbit coupling and by correlation, which are left out, so their figures are only a rough guide.", "The shares of the highest filled and the lowest empty state are means over any states that are degenerate with them. Those within 0.3 eV can differ, since a flatter band nearby can outweigh that state.", "The rest of the states lies in shells that aren't named, such as most elements' outer s, or in no orbital, as between the atoms. At the lowest empty state it is so large that the named shells are a poor description. Most metals' empty p shells aren't projected on, so their neighbours' counts and shares take in part of that weight.", "The d shell of Cm is wide enough to take in part of the neighbours' states, so its weight in the filled states can be too high.", "These states are calculated without spin–orbit coupling, which would split Te 5p.", "The remaining notes are on the crystal's structure and ground state.", "Nearly all the compounds of Cm and Fr from which the hull is built are copies of like elements' compounds, so a missing competing phase is likelier than usual.", "The gap in r²SCAN+rVV10 is typically 20 to 30% too narrow, by our tests.", "With spin–orbit coupling a gap in r²SCAN+rVV10 is usually too narrow, so it needn't be nearer the real one than the gap without.", "r²SCAN+rVV10 can choose the wrong magnetic order, or give one to a crystal that really has none."], "caution": "The crystal's structure or ground state is in some doubt; see the notes after the results.", "values": {"filled_shells": {"Zn 3d": {"electrons_per_atom": 10.0, "centre_eV": -6.85, "lower_mark_eV": -6.9, "upper_mark_eV": -6.8}, "Cm 6d": {"electrons_per_atom": 2.0, "centre_eV": null, "lower_mark_eV": null, "upper_mark_eV": -1.1}, "Cm 5f": {"electrons_per_atom": 7.2, "centre_eV": -3.11, "lower_mark_eV": -3.2, "upper_mark_eV": -2.7}, "Te 5s": {"electrons_per_atom": 1.8, "centre_eV": -10.46, "lower_mark_eV": -11.1, "upper_mark_eV": -8.2}, "Te 5p": {"electrons_per_atom": 4.8, "centre_eV": -1.78, "lower_mark_eV": -3.7, "upper_mark_eV": -0.6}}, "shares_within_0.3_eV_of_the_valence_band_top_percent": {"Te 5p": 86, "Cm 5f": 8, "Cm 6d": 2, "Zn 3d": 1, "the rest": 2}, "shares_within_0.3_eV_of_the_conduction_band_bottom_percent": {"Cm 5f": 70, "Cm 6d": 16, "Te 5p": 3, "the rest": 10}, "shares_of_the_highest_filled_state_percent": {"Te 5p": 87, "Cm 5f": 11, "Zn 3d": 1, "the rest": 2}, "shares_of_the_lowest_empty_state_percent": {"Cm 6d": 41, "Te 5p": 10, "Te 5s": 5, "the rest": 45}}, "structure": {"cell": {"a": 4.439, "b": 17.046, "c": 11.816}, "sites": [["Fr", "4c", 0, 0.2579, 0.25], ["Zn", "4c", 0, 0.5408, 0.25], ["Cm", "4a", 0, 0, 0], ["Te", "4c", 0, 0.9443, 0.25], ["Te", "8f", 0, 0.3775, 0.5602]], "relaxed_in": "r²SCAN+rVV10", "starting_structure": "a guess, made by putting other elements into another crystal's structure, with its cell estimated from like compounds, by learned potentials and a fit to DFT's volumes"}, "ground_state": {"method": "r²SCAN+rVV10", "program": "our DFT code", "energy_above_hull_meV_per_atom": 0, "magnetic_order": "antiferromagnetic"}, "notes_on_the_results": {"notes": ["Part of Cm 6d lies far down, among the s bands, which pull its lower mark down to −10.4 eV, and can pull its centre too, which comes out at −3.10 eV, so neither is given as a value.", "The remaining notes are on the crystal's structure and ground state.", "The ground state's band edges weren't searched for again with spin–orbit coupling, so its gap with that may be too wide."]}, "run_times": {"this_property": ["Our DFT code, r²SCAN+rVV10 single point with density of states (24 atoms, 3×3×3 k-mesh, 245-point k-mesh for the density of states, spin-polarised): 4.0 min on 16 vCPUs (Intel Xeon)."]}}